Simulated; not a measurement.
{"formula": "C2H3CuN4", "space_group": "P2_1/c", "property": "Seebeck coefficient against doping and temperature", "of": {"carriers": "electrons"}, "method": {"name": "Boltzmann equation at a constant relaxation time, on r²SCAN's bands with spin–orbit coupling and without rVV10", "program": "The DFT code and BoltzTraP2 26.3.1", "known_error": "In our only tests with gaps over 1 eV in r²SCAN, on three oxides and TiCoSb, whose gaps reach 2.2 eV, it fell short of all 14 measured coefficients, typically by a third. Our checks add no k-points between the lines that a note describes, so a value can occasionally be off by several times what they show, above all where many bands cross near an edge, as in a supercell."}, "notes": ["Each mass is that of one parabolic band with as many electrons and the same conductivity or Seebeck coefficient.", "The values without an axis are for grains of all orientations side by side. In so low a symmetry the axes are the conductivity's principal ones, which are found anew at each doping and temperature.", "While one sign of carrier conducts, the coefficient depends on how the relaxation time changes with energy, and not on its length. The second set of values has scattering in proportion to the density of states, which in doped crystals missed measurements by more, nearly always falling short, and sometimes had the wrong sign.", "The highest power factor is sought among the dopings of 10¹⁷ to 10²¹ per cm³ that give the coefficient the carriers' own sign, and leave the Fermi level within 0.5 eV of the gap.", "Doping only moves the Fermi level in the static crystal's bands, which is crude at 10²¹ per cm³. Phonon drag and polarons are left out, and whether the crystal can be so doped or so heated isn't calculated.", "The remaining notes are on the crystal's structure and ground state.", "The gap in r²SCAN+rVV10 is typically 20 to 30% too narrow, by our tests."], "structure": {"cell": {"a": 3.427, "b": 10.279, "c": 10.35, "beta": 97.38}, "sites": [["Cu", "4e", 0.1331, 0.1153, 0.3918], ["C", "4e", 0.0484, 0.1209, 0.7762], ["C", "4e", 0.2535, 0.2462, 0.1451], ["N", "4e", 0.0335, 0.0582, 0.6642], ["N", "4e", 0.1651, 0.1457, 0.5772], ["N", "4e", 0.1814, 0.2445, 0.7701], ["N", "4e", 0.3865, 0.134, 0.0929], ["H", "4e", 0.0371, 0.5771, 0.6368], ["H", "4e", 0.472, 0.6529, 0.4853], ["H", "4e", 0.4399, 0.5819, 0.3387]], "relaxed_in": "r²SCAN+rVV10", "starting_structure": "a measured one from the Crystallography Open Database"}, "values": {"net_doping_per_cm3": [1e+18, 1e+19, 1e+20, 1e+21], "seebeck_coefficient_microvolt_per_K": {"300 K": [-618, -420, -226, -57], "600 K": [-687, -489, -291, -103], "900 K": [-724, -526, -328, -135]}, "seebeck_coefficient_with_scattering_by_density_of_states_microvolt_per_K": {"300 K": [-579, -382, -194, -39], "600 K": [-662, -464, -268, -98], "900 K": [-710, -512, -315, -134]}, "seebeck_coefficient_by_axis_microvolt_per_K": {"best conducting": {"300 K": [-624, -426, -233, -71], "600 K": [-700, -502, -305, -117], "900 K": [-736, -538, -340, -143]}, "second": {"300 K": [-619, -421, -224, -24], "600 K": [-664, -465, -265, -58], "900 K": [-689, -491, -292, -90]}, "third": {"300 K": [-579, -382, -192, -76], "600 K": [-686, -488, -295, -136], "900 K": [-751, -552, -357, -178]}}, "conductivity_over_relaxation_time_1e18_per_ohm_m_s": {"300 K": [0.018, 0.18, 1.8, 15], "600 K": [0.016, 0.16, 1.6, 13], "900 K": [0.014, 0.14, 1.4, 12]}, "conductivity_over_relaxation_time_by_axis_1e18_per_ohm_m_s": {"best conducting": {"300 K": [0.03, 0.3, 3.0, 28], "600 K": [0.028, 0.28, 2.8, 27], "900 K": [0.027, 0.27, 2.7, 25]}, "second": {"300 K": [0.019, 0.19, 1.9, 14], "600 K": [0.015, 0.15, 1.5, 10], "900 K": [0.012, 0.12, 1.2, 8.4]}, "third": {"300 K": [0.0051, 0.05, 0.45, 3.0], "600 K": [0.0037, 0.037, 0.36, 3.2], "900 K": [0.0035, 0.035, 0.35, 3.5]}}, "fermi_level_above_the_conduction_band_bottom_eV": {"300 K": [-0.12, -0.06, 0.0, 0.13], "600 K": [-0.3, -0.18, -0.06, 0.11], "900 K": [-0.49, -0.31, -0.13, 0.09]}, "conductivity_mass_in_electron_masses": {"300 K": [1.6, 1.6, 1.6, 1.9], "600 K": [1.8, 1.8, 1.8, 2.1], "900 K": [2.0, 2.0, 2.0, 2.3]}, "seebeck_mass_in_electron_masses": {"300 K": [2.6, 2.6, 2.6, 1.9], "600 K": [2.2, 2.2, 2.2, 1.9], "900 K": [2.0, 2.0, 2.0, 1.7]}, "highest_power_factor_over_relaxation_time_1e10_W_per_m_K2_s": {"300 K": 10, "600 K": 18, "900 K": 24}, "doping_at_that_power_factor_per_cm3": {"300 K": 2e+20, "600 K": 4e+20, "900 K": 6e+20}, "seebeck_coefficient_at_that_power_factor_microvolt_per_K": {"300 K": -162, "600 K": -175, "900 K": -178}, "gap_of_these_bands_eV": 2.39}, "ground_state": {"method": "r²SCAN+rVV10", "program": "dft", "energy_above_hull_meV_per_atom": 147, "magnetic_order": "none"}, "notes_on_the_results": {"notes": ["The bands have a gap of 2.39 eV, against a gap of 2.41 eV without spin–orbit coupling.", "Within 0.3 eV of their bottom, the conduction bands have minima at a point near k = (0.48, 0, −0.64) (2 valleys), at the zone-boundary point k = (0.5, 0, −0.5) (one valley, 0.02 eV higher) and at the zone-boundary point k = (0.5, 0, 0) (one valley, 0.16 eV higher). Here k is in the reciprocal axes of the conventional cell. Valleys with a barrier of under 15 meV between them count as one. Where two bands cross, the interpolation can make the crossing look like a valley.", "The sums count the calculated bands' states within 1.2 eV of the band edges, with BoltzTraP2's limit on the Fermi function's argument (fd._FD_XMAX) set to 60. For the second set, our script finds the mean squared velocity at each energy in bins of 0.005 meV, on up to eight randomly shifted k-meshes.", "BoltzTraP2 interpolated the bands from 1,116 k-points that symmetry leaves distinct, and misses further points near the edges by about 1 meV. The crystal's lattice planes lie up to 10.3 Å apart, so each k-point near a band edge was put on a line of 16 across the zone, at right angles to those planes. As a check, the sums were repeated with lines of half as many, and with a Fourier series that is smoother from one line to the next, each time with other random shifts. That changes the given tables of Seebeck coefficients and conductivities by 3% or less, with a coefficient's size taken as at least 86 μV/K and at most 500.", "The remaining notes are on the crystal's structure and ground state.", "Its volume ends 7% smaller than in the measured structure from which it began. The calculation leaves out thermal and zero-point expansion."]}, "run_times": {"this_property": ["r²SCAN single point (40 atoms, 28 k-points): 16 s on 4 vCPUs (AMD EPYC).", "r²SCAN single point (40 atoms, 108 k-points): 14 s on 16 vCPUs (AMD EPYC).", "r²SCAN single point with band energies, 4 runs (40 atoms, 28 k-points): from 9 s (bands at 15 k-points) to 16 s (bands at 72 k-points) on 16 vCPUs (AMD EPYC), summing to 46 s.", "r²SCAN+SOC single point with band energies, 4 runs (40 atoms, 28 k-points): from 15 s (bands at 28 k-points) to 2.0 min (bands at 102 k-points) on 16 vCPUs, summing to 4.3 min.", "r²SCAN+SOC single point with band energies, 5 runs (40 atoms, 28 k-points): from 75 s (bands at 176 k-points) to 8.0 min (bands at 177 k-points) on 16 vCPUs (Intel Xeon), summing to 18 min.", "BoltzTraP2, band interpolation and Boltzmann transport, 3 runs (40 atoms, 24 bands): from 28 s (608 irreducible k-points) to 38 s (1,116 irreducible k-points) on 4 vCPUs (AMD EPYC), summing to 1.7 min.", "BoltzTraP2, band interpolation and search for valleys (40 atoms, 24 bands, 238 irreducible k-points): 2 s on 4 vCPUs (AMD EPYC).", "Together these used 6.2 vCPU-hours."]}}